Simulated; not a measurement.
{"formula": "BiTeI", "space_group": "P6_3mc", "property": "spin–orbit splittings at the band edges", "method": {"name": "r²SCAN with spin–orbit coupling", "program": "dft", "known_error": "In our tests on 11 semiconductors with no atom heavier than tellurium, r²SCAN's split-off energies were typically 5% under the measured ones (in Carrier and Wei, arXiv:cond-mat/0403409), while its gaps are usually too narrow, and its spin splittings have had only one test against measurement (Sakano et al., arXiv:1205.3005)."}, "notes": ["The bands, and so the gap, were made self-consistent with spin–orbit coupling, with no atom moved.", "Coordinates of k are in the reciprocal axes of the conventional cell.", "The remaining notes are on the crystal's structure and ground state.", "The ground state's two gaps alone don't show whether spin–orbit coupling has inverted the bands.", "Without spin–orbit coupling, the gap in r²SCAN+rVV10 of a compound of Pb, Bi or Po can be far wider than the real one, as it is in PbTe and Bi₂Te₃.", "With spin–orbit coupling a gap in r²SCAN+rVV10 is usually too narrow, unless the bands are inverted, so it needn't be nearer the real one than the gap without."], "caution": "Some of these results are doubtful; see the notes after them.", "structure": {"cell": {"a": 4.354, "c": 14.067}, "sites": [["Bi", "2b", "1/3", "2/3", 0], ["Te", "2b", "1/3", "2/3", 0.3788], ["I", "2a", 0, 0, 0.1494]], "relaxed_in": "r²SCAN+rVV10", "starting_structure": "a guess, made by putting other elements into another crystal's structure, and relaxing or resizing it with learned potentials"}, "values": {"r²SCAN_gap_without_the_coupling_eV": 1.51, "r²SCAN_gap_with_the_coupling_eV": 0.35, "valence_top_at": "near k = (0.03, 0.02, 0)", "conduction_bottom_at": "near k = (0.02, 0.02, 0)", "valence_spin_splitting_meV": 220, "conduction_spin_splitting_meV": 320, "conduction_spin_splitting_coefficient_α_eV_Å": 3.1}, "measured": ["Measured on BiTeI (P3m1): band gap 0.38 eV.", "Measured on BiTeI (P3m1): optical gap 0.45 eV (295 K, indirect edge, includes energy of participating phonon, absorption edge)."], "ground_state": {"method": "r²SCAN+rVV10", "program": "dft", "energy_above_hull_meV_per_atom": 0, "magnetic_order": "none"}, "notes_on_the_results": {"notes": ["In so narrow a gap the coupling may have inverted the bands, which this calculation doesn't check.", "Without the coupling, neither edge is a threefold level that lies clear of the other bands, so no split-off energy is given.", "Spins at the valence edge: the band's two branches lie 222 meV apart. The edge lies 0.076 Å⁻¹ from Γ, where time reversal makes them meet, and 163 meV higher than the band there. The mean of the two branches is higher at the edge too, and without the coupling the edge already lies 0.10 Å⁻¹ from Γ. So it has been moved by something besides the splitting, and no linear coefficient describes it. Close to Γ the band's branches part by 2αk, with α of 2.24 eV Å across [0 0 1] and next to nothing along it, which doesn't count as the edge's.", "Spins at the conduction edge: the next level's spin isn't opposed to the edge's. The edge and the nearest level with an opposed spin lie 323 meV apart. The edge lies 0.060 Å⁻¹ from Γ, where time reversal makes them meet, and 111 meV lower than the band there. Near Γ they part by 2αk, with a linear coefficient α of 3.11 eV Å across [0 0 1] and next to nothing along it. The spins circle round the point at right angles to k, in Rashba's pattern. Their component along any one axis makes up at most 50% of their squared length, with each direction of k weighted by its splitting squared. Rashba's pattern makes up 100% of the spins' squared length, with the same weights."]}, "run_times": {"this_property": ["r²SCAN single point, 2 runs (6 atoms): 9 s (54 k-points) and 12 s (243 k-points) on 4 vCPUs (Intel Xeon).", "r²SCAN single point with band energies, 4 runs (6 atoms, 54 k-points): from 11 s (bands at 4 k-points) to 19 s (bands at 46 k-points) on 4 vCPUs (Intel Xeon), summing to 62 s.", "r²SCAN+SOC single point with band energies (6 atoms, 54 k-points, with a search for the band edges over many further k-points): 18 s on 16 vCPUs (Intel Xeon).", "Together these used 10 vCPU-minutes."]}}